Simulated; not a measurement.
{"formula": "Li4SmY3Te8", "space_group": "R-3m", "property": "band gap", "method": {"name": "HSE06, without phonons or spin–orbit coupling, but for the values that name the coupling", "program": "our DFT code", "known_error": "In our tests on six semiconductors with 4f electrons in the core, HSE06's gap was narrower than the measured one, mostly an edge of absorption, by 0.35 eV on average and by up to 0.6."}, "notes": ["Whether the gap is direct is left open, since the calculated cell is nearly 4 copies of a smaller one, whose bands it folds together.", "Real 4f levels can lie within the gap, and absorb light below it.", "The remaining notes are on the crystal's structure and ground state.", "Sm is calculated as trivalent, with its 4f electrons held in the core, so their moment and levels are left out. Its PAW file is pslibrary's, regenerated with an added f projector that was set by agreement with VASP.", "Sm's empty 4f level may really lie below the conduction band, and narrow the gap.", "The ground state's values with spin–orbit coupling are our DFT code's without it, plus the changes that VASP finds in r²SCAN, since our DFT code can't add it with our PAW files that hold 4f electrons in the core."], "caution": "The crystal's structure or ground state is in some doubt; see the notes after the results.", "values": {"band_gap_eV": 1.53, "gap_type": null, "least_direct_gap_eV": null, "band_gap_with_spin_orbit_eV": 1.25}, "structure": {"cell": {"a": 8.682, "c": 21.093}, "sites": [["Li", "3a", 0, 0, 0], ["Li", "9e", 0.5, 0, 0], ["Sm", "3b", 0, 0, 0.5], ["Y", "9d", 0.5, 0, 0.5], ["Te", "6c", 0, 0, 0.2515], ["Te", "18h", 0.1648, 0.8352, 0.0811]], "relaxed_in": "r²SCAN+rVV10", "starting_structure": "a calculated one from the Alexandria database"}, "ground_state": {"method": "r²SCAN+rVV10", "program": "our DFT code", "energy_above_hull_meV_per_atom": 1, "band_gap_eV": 1.2, "band_gap_with_spin_orbit_eV": 0.92, "magnetic_order_without_4f_moments": "none"}, "notes_on_the_results": {"notes": ["The gap with spin–orbit coupling is HSE06's, less the 0.28 eV that the coupling takes from the gap in VASP's r²SCAN on this structure. That is only an estimate, and may be too wide, since VASP's band edges weren't searched for. The coupling can't be added in our DFT code, since our PAW files with 4f electrons in the core are only scalar-relativistic.", "The remaining notes are on the crystal's structure and ground state.", "The ground state's band edges weren't searched for again with spin–orbit coupling, so its gap with that may be too wide."]}, "run_times": {"this_property": ["Our DFT code, HSE06 single point with band energies (16 atoms, 50 k-points, bands at 1 k-point): 3.0 min on 16 vCPUs (Intel Xeon)."]}}